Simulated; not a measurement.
{"formula": "CsNa2Cu3P2", "space_group": "R-3m", "property": "effective masses", "method": {"name": "r²SCAN without spin–orbit coupling or phonons, as the bare bands' conductivity masses, averaged over each edge's carriers at 300 K", "program": "The DFT code and BoltzTraP2 26.3.1"}, "notes": ["A carrier's mass is the harmonic mean over directions.", "The distance to the next band is the least at one k-point, among the states within 0.1 eV of the edge.", "Spin–orbit coupling splits a degenerate valence top, and can make the holes' density-of-states mass lighter.", "Coordinates of k are in the reciprocal axes of the conventional cell."], "caution": "Some of these results are doubtful; see the notes after them.", "structure": {"cell": {"a": 5.228, "c": 23.025}, "sites": [["Cs", "3a", 0, 0, 0], ["Na", "6c", 0, 0, 0.4293], ["Cu", "9d", 0.5, 0, 0.5], ["P", "6c", 0, 0, 0.2391]], "relaxed_in": "r²SCAN", "starting_structure": "a calculated one, made by putting other elements into a structure from the Materials Project or the Crystallography Open Database and relaxing it with the learned potential PET-OMat"}, "values": {"electron_mass_mₑ": 0.2, "electron_masses_by_direction_mₑ": {"in the ab plane": 0.15, "along c": 0.63}, "electron_density_of_states_mass_mₑ": 0.22, "effective_density_of_conduction_states_at_300_K_per_cm3": 2.7e+18, "conduction_bottom_at": "zone-boundary point k = (0, 0, 1.5)", "distance_to_the_next_conduction_band_eV": 1.27, "hole_mass_mₑ": 0.47, "hole_masses_by_direction_mₑ": {"in the ab plane": 0.35, "along c": 1.7}, "hole_density_of_states_mass_mₑ": 0.96, "effective_density_of_valence_states_at_300_K_per_cm3": 2.4e+19, "valence_top_at": "zone-boundary point k = (0, 0, 1.5)", "distance_to_the_next_valence_band_eV": 0.0}, "ground_state": {"method": "r²SCAN", "program": "dft", "energy_above_hull_meV_per_atom": 0, "magnetic_order": "none"}, "notes_on_the_results": {"notes": ["Two bands meet at the valence top, to within 5 meV.", "The gap of these bands, 0.53 eV, is well under HSE06's with spin–orbit coupling, 1.12, so a light band's mass is probably too light.", "The remaining notes are on the crystal's structure and ground state.", "At its size, the gap in r²SCAN is typically 20 to 40% too narrow, by our tests, and can be under half the real one."], "on_the_method": {"known_error": "These bands' gap is far from HSE06's, which our tests don't cover, and a light band's mass can then be off by a factor of two or more."}}, "run_times": {"this_property": ["r²SCAN single point with band energies (8 atoms, 196 k-points, bands at 40 k-points): 10 s on 4 vCPUs (Intel Xeon).", "r²SCAN single point with band energies, 5 runs (8 atoms, 196 k-points): from 5 s (bands at 147 k-points) to 17 s (bands at 320 k-points) on 16 vCPUs (Intel Xeon), summing to 52 s.", "BoltzTraP2, band interpolation and Boltzmann transport (8 atoms, 3 bands, 460 irreducible k-points): 17 s on 4 vCPUs (AMD EPYC).", "Together these used 16 vCPU-minutes."]}}